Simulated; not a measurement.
{"formula": "Eu2InSbO7", "space_group": "Imma", "property": "electric field gradients and quadrupole couplings", "method": {"name": "r²SCAN", "program": "dft", "known_error": "In our tests on 74 crystals, none a known magnet or with a U, 83 quadrupole couplings lay typically 10% from the measured ones, but small ones can be far off, and in four salts with nearly degenerate d orbitals Fe's Mössbauer splittings were mostly 1.6 to 3 times too large."}, "notes": ["The gradients are for atoms at rest. Vzz is the tensor's principal value of largest size. A coupling is the size of eQVzz/h, for the isotope's tabulated quadrupole moment Q (Stone, IAEA, INDC(NDS)-0833, 2021). A site's number counts its element's sites in the structure's order.", "Spin–orbit coupling is left out, which can move the gradients at and beside Eu, In and Sb. In our tests it moved some heavy elements' by next to nothing, and Bi's in Bi₂Se₃ by over half.", "The gradients are those of the magnetic state, whose order, uneven filling of the orbitals or slight distortion can give a site a gradient or an asymmetry that the structure's symmetry forbids. Where it makes a site's atoms differ, the largest is given. An NQR line leaves out the hyperfine field of that order, which would split it.", "The remaining notes are on the crystal's structure and ground state.", "r²SCAN puts Eu's filled 4f levels too high, which narrows the gap of a compound of divalent Eu or closes it, and its volume can be 5% too small. It also binds trivalent Eu too weakly, by about 0.6 eV for each Eu atom beyond its usual error, in our test against measurement.", "Beside the open 4f shell of trivalent Ce, Eu or Yb, the gap in r²SCAN usually opens at the 4f levels, and was 4 to 8 times too narrow in our tests on five oxides.", "r²SCAN can choose the wrong magnetic order, or give one to a crystal that really has none."], "caution": "Some of these results are doubtful; see the notes after them.", "values": {"sites": {"Eu1": {"Vzz_1e21_V_per_m2": null}, "Eu2": {"Vzz_1e21_V_per_m2": null}, "In": {"Vzz_1e21_V_per_m2": 10.4, "asymmetry": 0.62, "isotope": "115In", "quadrupole_coupling_size_MHz": 194, "highest_NQR_line_MHz": 31.3}, "Sb": {"Vzz_1e21_V_per_m2": 11.7, "asymmetry": 0.37, "Vzz_axis": "along b", "isotope": "121Sb", "quadrupole_coupling_size_MHz": 154, "highest_NQR_line_MHz": 45.0}, "O1": {"Vzz_1e21_V_per_m2": -0.26, "asymmetry": 0.81, "isotope": "17O", "quadrupole_coupling_size_MHz": 0.162, "highest_NQR_line_MHz": 0.044}, "O2": {"Vzz_1e21_V_per_m2": -7.76, "asymmetry": 0.95, "isotope": "17O", "quadrupole_coupling_size_MHz": 4.8, "highest_NQR_line_MHz": 1.28}, "O3": {"Vzz_1e21_V_per_m2": -3.26, "asymmetry": 0.39, "isotope": "17O", "quadrupole_coupling_size_MHz": 2.02, "highest_NQR_line_MHz": 0.588}, "O4": {"Vzz_1e21_V_per_m2": 6.81, "asymmetry": 0.74, "isotope": "17O", "quadrupole_coupling_size_MHz": 4.22, "highest_NQR_line_MHz": 1.16}}}, "structure": {"cell": {"a": 7.361, "b": 7.543, "c": 10.523}, "sites": [["Eu", "4a", 0, 0, 0], ["Eu", "4c", 0.25, 0.25, 0.25], ["In", "4d", 0.25, 0.25, 0.75], ["Sb", "4b", 0, 0, 0.5], ["O", "4e", 0, 0.25, 0.1292], ["O", "4e", 0, 0.25, 0.4349], ["O", "4e", 0, 0.25, 0.8539], ["O", "16j", 0.1982, 0.0271, 0.6246]], "relaxed_in": "r²SCAN", "starting_structure": "a guess, made by putting other elements into another crystal's structure, and relaxing or resizing it with learned potentials"}, "ground_state": {"method": "r²SCAN", "program": "dft", "energy_above_hull_meV_per_atom": 0, "magnetic_order": "ferromagnetic"}, "notes_on_the_results": {"notes": ["In 10²¹ V/m², Vzz comes out as −12.9 (asymmetry 0.53) at Eu1 and −15.2 (asymmetry 0.85) at Eu2. That isn't given as a value, since the f shell isn't half full, and this calculation can't be relied on for which of its orbitals are filled.", "By Löwdin's projections, Sb's p orbital along the axis of Vzz holds 0.58 electrons, and the two across it 0.59 each on average. These counts move charge from anions to cations, so they compare only between sites with like neighbours, and to about 0.03 electron. In our tests an imbalance of under 0.2 electron followed the gradient poorly.", "Where the asymmetry is near 1, Vzz's sign and axis say little.", "The remaining notes are on the crystal's structure and ground state.", "Its Eu has a moment of about 6 μB, which marks it as trivalent, or nearly so. The real trivalent ion has no moment in its ground state, since its orbital moment, which is left out here, cancels its spin. r²SCAN also puts its one empty majority-spin 4f level at or just above the Fermi level, which closes any real gap or makes it far too narrow."]}, "run_times": {"this_property": ["r²SCAN single point with electric field gradients (22 atoms, 128 k-points, spin-polarised): 92 s on 16 vCPUs (Intel Xeon).", "r²SCAN single point (22 atoms, 128 k-points, spin-polarised): 50 s on 16 vCPUs (Intel Xeon).", "Together these used 38 vCPU-minutes."]}}